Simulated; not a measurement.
{"formula": "MgZn7O8", "space_group": "Cm", "property": "point defect", "of": {"defect": "N on O's site", "site": ["O", "2a", 0.2754, 0, 0.6672]}, "method": {"name": "r²SCAN supercell at one k-point, searched from several starting structures in PBEsol, relaxed in VASP, given its energies by single points in our DFT code, corrected for its size, and set against HSE06's band edges", "program": "VASP 6.6.1 for the supercells' structures, with our DFT code for their energies, our DFT code for the band edges and the permittivity, our DFT code for the search for higher spins, and pydefect 0.10.1 for the correction", "known_error": "Twenty-four acceptors' levels were 0.26 eV from measured ones on average, and mostly too deep; formation energies were 0.5 eV off for Schottky and Frenkel pairs, nearly all in halides, and a like calculation of neutral oxygen vacancies was 0.8 eV off. All those tests but the oxygen vacancies' had VASP's energies for the supercells, and not our DFT code's. For those energies the cells weren't relaxed again in our DFT code, which would usually change the energies only slightly."}, "notes": ["N₂ and O₂ are taken as no richer than at 1000 K and 1 bar, and all else is at 0 K.", "The remaining notes are on the crystal's structure and ground state.", "The gap of an oxide of Zn, Cd, In or tetravalent Sn in r²SCAN is often half the real one."], "caution": "Some of these results are doubtful; see the notes after them.", "values": {"host_band_gap_eV": 2.82, "stable_charges": null, "transition_levels": [{"charges": "+3/+1", "above_valence_band_eV": null, "below_conduction_band_eV": null}, {"charges": "+1/0", "above_valence_band_eV": null, "below_conduction_band_eV": null}, {"charges": "0/-1", "above_valence_band_eV": null, "below_conduction_band_eV": null}], "formation_energy_with_fermi_level_at_valence_band_top_eV": {"+3": null, "+2": null, "+1": null, "0": null, "-1": 4.2}, "formation_energy_with_fermi_level_in_mid_gap_eV": null, "growth_for_these_energies": {"favours_the_defect": "most", "chemical_potentials_from_elements_at_0_K_eV": {"N": -1.03, "O": -3.27}, "in_equilibrium_with": ["the phases into which the crystal would decompose, in its place", "N₂ gas at 1000 K and 1 bar", "elemental Zn", "solid MgO from the Materials Project"]}, "unpaired_electrons": {"+3": null, "+1": null, "0": 1, "-1": 0}}, "structure": {"cell": {"a": 10.398, "b": 6.478, "c": 7.649, "beta": 132.82}, "sites": [["Mg", "2a", 0, 0, 0], ["Zn", "2a", 0.0854, 0, 0.6678], ["Zn", "2a", 0.5023, 0, 0.0019], ["Zn", "2a", 0.5832, 0, 0.6656], ["Zn", "4b", 0.2499, 0.2514, 0.4994], ["Zn", "4b", 0.3349, 0.2482, 0.167], ["O", "2a", 0.1894, 0, 0.9999], ["O", "2a", 0.2754, 0, 0.6672], ["O", "2a", 0.6926, 0, 0.0006], ["O", "2a", 0.775, 0, 0.6682], ["O", "4b", 0.0245, 0.2493, 0.166], ["O", "4b", 0.441, 0.2505, 0.5001]], "relaxed_in": "r²SCAN", "starting_structure": "an ordered model of a disordered alloy, made by putting other elements into a structure from the Materials Project or the Crystallography Open Database and relaxing it with the learned potential PET-OMat"}, "ground_state": {"method": "r²SCAN", "program": "our DFT code", "energy_above_hull_meV_per_atom": 12, "magnetic_order": "none"}, "notes_on_the_results": {"notes": ["Charges from +3 to −1 were calculated, in a supercell of 64 atoms whose images lie 10.0 Å apart. There, at one mean-value k-point, away from Γ, VASP relaxed 16 defect structures with PBEsol, and then, with r²SCAN, the best at each charge that the defect held. A relaxation stops, often at its first step in the second functional, once it is predicted to gain under 4 meV more in the first or 8 meV in the second, and that gain is counted. One that runs out of steps may have up to 50 meV left. The size correction (after Kumagai and Oba) uses a static permittivity of 8.2 to 9.1 by axis. Of three sites it is on the one that is lowest at a charge of −1, by 0.37 and 0.39 eV in PBEsol. Its other charges were started only there, and on another site its levels may differ. Of the six sites that O has, only three were calculated.", "Aligned by the mean electrostatic potential, HSE06's valence-band top lies 0.92 eV below r²SCAN's, and its conduction-band bottom 0.36 eV above r²SCAN's, whose gap is 1.54 eV with the supercell's settings. Unless it is said below, a deep level stays put while those edges move, so its depth changes by that edge's shift.", "The formation energies and levels are from single points in our DFT code with r²SCAN, at the same k-point, on the structures that VASP relaxed: the perfect cell's and the defect's at charges of +3, +2, +1, 0 and −1, and also as the trapped hole distorts it. The elements' energies are our DFT code's too, as the chemical potentials are. The structures, the spins, the orbitals that decide which states count and the relaxation that follows a capture are VASP's. So are r²SCAN's own gap and band edges above.", "At a charge of −1, it has 4 Zn at 1.91 Å, where O had 4 Zn at 1.98 Å. At a charge of 0, with one unpaired electron and 48% of the atoms' spin on one N, it has 4 Zn at 1.96 Å, where O had 4 Zn at 1.98 Å. At a charge of +1, with two unpaired electrons and 35% of the atoms' spin on one N, it has 4 Zn at 1.98 Å, where O had 4 Zn at 1.98 Å. At a charge of +3, with two unpaired electrons and 80% of the atoms' spin on one N and one O, it has 1 O at 1.28 Å and 1 Zn at 2.08 Å, where O had 4 Zn at 1.98 Å, and lies 1.0 Å off the site, and one O atom has moved 1.0 Å towards the defect's site.", "These energies put the crystal 12 meV per atom above its competing phases of other formulas, which is within the functional's error, so it is taken as level with them, which narrows the chemical potentials' range or fixes them.", "Where a closed shell's last filled and first empty orbitals lay close in energy and were at least partly localised, our DFT code relaxed it in r²SCAN both without spin and as a triplet. For the charge of +3, where they lay 0.21 eV apart, the triplet was then relaxed in VASP too, and there it lies 0.69 eV lower than the closed shell, and so takes its place. No state with opposed spins and no net moment was sought.", "The following capture's numbers are only for information, and aren't settled, since the energy of one of its two charges isn't. At a charge of −1 the defect can capture a hole from the valence-band top, which frees 1.70 eV. The energy that the atoms then give to phonons is uncertain, since before they move the captured carrier may lie partly in a band, so it isn't given, and nor is what follows from it. Any error in HSE06's gap passes into these energies.", "This method gives each carrier all of its band edge's move from r²SCAN to HSE06, or none of it, though a carrier may really take a part. Carriers that several atoms near the defect share are given none, which may leave the calculated state too low at a charge of +1 and 0. So the energy at a charge of +1 or 0 turns on that, and isn't settled. That leaves the list of stable charges, the formation energy in mid-gap and the levels (+3/+1), (+1/0) and (0/−1) unsettled.", "These numbers aren't settled, and are only for information. In mid-gap the formation energy came out at 2.50 eV.", "The size correction reaches 1.8 eV, so the energy at a charge of +3 is less sure. Each charge's spin was chosen in PBEsol, unless a triplet was run as above, and at a k-point that splits degenerate levels, so a higher one may be the true one. Only the nearest neighbours are listed, so longer bonds may be left out. HSE06 often makes so wide a gap too narrow, by a few tenths of an eV or, in the widest, by over 2 eV, so levels may lie further from one edge or both than is given, and one just inside the true gap may be missed. The edges' error also passes into the formation energies of charged states, and of those with a shallow or localised carrier.", "With two or more holes, this defect may have a lower structure than the search found, since the atoms around it can then bond or move in more ways than were tried. So the values that this is likeliest to change aren't given, and the others are for the structures that were found."]}, "run_times": {"this_property": ["Our DFT code, r²SCAN single point, 8 runs: from 9 s (16 atoms, 45 k-points) to 1.8 min (64 atoms, 1 k-point, spin-polarised, charged cell) on 4 vCPUs, summing to 7.1 min.", "Our DFT code, HSE06 single point (16 atoms, 45 k-points): 49 s on 16 vCPUs (Intel Xeon 6975P-C).", "Our DFT code, r²SCAN single point with band energies, 2 runs (16 atoms, 100 k-points): 26 s (bands at 4 k-points) and 49 s (bands at 14 k-points) on 4 vCPUs (Intel Xeon).", "Our DFT code, r²SCAN DFPT Γ-point phonons, permittivity and Born charges with their ground state (16 atoms, 96 k-points, 336-point k-mesh for the density and further k-points of its own for the field's response): 19 min on 4 vCPUs (Intel Xeon Platinum 8488C).", "pydefect, finite-size charge corrections, 27 runs: 2 to 4 s each on 4 vCPUs, summing to 65 s.", "Our DFT code, r²SCAN relaxation of a supercell's atoms, to compare its spins, 2 runs (64 atoms, 1 k-point): 2.1 min (5 steps) and 2.8 min (spin-polarised, 4 steps) on 4 vCPUs (Intel Xeon).", "Its runs, timed or not, include those on the perfect crystal, and any on an element, but not those behind its hull of competing phases."]}}